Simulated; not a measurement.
{"formula": "SrTiF5", "space_group": "C2/c", "property": "orbital make-up of the electronic states", "method": {"name": "r²SCAN+U (U = 1.4 eV on Ti), with Löwdin's projections of the states", "program": "our DFT code", "known_error": "In our tests on eleven compounds of Cr to Ni, VASP's U, which acts on other orbitals than our DFT code's, gave the d states 1 to 9 points more of the valence edge, in one made the lowest empty state another band's, and moved the d states' centre up by up to 0.4 eV and the anion's p down by up to 0.6 in the five where those were compared, while another choice of orbitals often changes a share by 10 to 60% of itself."}, "notes": ["Our DFT code projects the states on free atoms' orbitals, made orthogonal by Löwdin's method, and our own script averages over energy, so counts and shares are approximate.", "A shell's centre is the mean energy of the middle 80% of its filled states, over all its element's atoms, and its marks are the means around their 10% and 90% points. Its count includes its share of the bonds, so a formally empty shell has one too.", "What a shell has below the lowest energy that is counted, as in the 2s bands of N, O and F, is left out, so its count can be short.", "Energies are from the valence-band top, and states are counted down to −12 eV. A shell may have gaps between its marks, so its centre is a mean and needn't be a level. Weight in a distant band can pull a mark far out, and the centre too.", "The U lowers the filled states of the shell that it acts on and raises the empty ones, so these figures depend on its size.", "The shares of the highest filled and the lowest empty state are means over any states that are degenerate with them. Those within 0.3 eV can differ, since a flatter band nearby can outweigh that state.", "The rest of the states lies in shells that aren't named, such as most elements' outer s, or in no orbital, as between the atoms. Most metals' empty p shells aren't projected on, so their neighbours' counts and shares take in part of that weight.", "The empty d shell of Sr is projected on for the shares, and not for the counts.", "The d shell of Sr is wide enough to take in part of the neighbours' states, so its weight in the filled states can be too high.", "The remaining notes are on the crystal's structure and ground state.", "In our tests on five chlorides and bromides, the gap in r²SCAN with a U was up to 1.5 eV too narrow. We have tested no fluoride, whose gap may be several eV too narrow.", "r²SCAN+U can choose the wrong magnetic order, or give one to a crystal that really has none.", "A U can give moments to a compound with one d electron that really has none, as it does the metal SrVO₃, and VO₂, whose ions really pair."], "caution": "The crystal's structure or ground state is in some doubt; see the notes after the results.", "values": {"filled_shells": {"Ti 3d": {"electrons_per_atom": 1.9, "centre_eV": -3.38, "lower_mark_eV": -6.6, "upper_mark_eV": 0.0}, "F 2p": {"electrons_per_atom": 5.7, "centre_eV": -5.38, "lower_mark_eV": -6.6, "upper_mark_eV": -4.2}}, "shares_within_0.3_eV_of_the_valence_band_top_percent": {"Ti 3d": 87, "F 2p": 12, "the rest": 1}, "shares_within_0.3_eV_of_the_conduction_band_bottom_percent": {"Ti 3d": 89, "F 2p": 9, "Sr 4d": 1, "the rest": 2}, "shares_of_the_highest_filled_state_percent": {"Ti 3d": 87, "F 2p": 12, "the rest": 1}, "shares_of_the_lowest_empty_state_percent": {"Ti 3d": 89, "F 2p": 8, "Sr 4d": 1, "the rest": 2}}, "structure": {"cell": {"a": 6.808, "b": 7.237, "c": 7.594, "beta": 96.72}, "sites": [["Sr", "4e", 0, 0.485, 0.25], ["Ti", "4a", 0, 0, 0], ["F", "4e", 0, 0.1229, 0.25], ["F", "8f", 0.1125, 0.2128, 0.6177], ["F", "8f", 0.2172, 0.4321, 0.0176]], "relaxed_in": "r²SCAN+U (U = 1.4 eV on Ti)", "starting_structure": "a calculated one from the Alexandria database"}, "ground_state": {"method": "r²SCAN+U", "program": "our DFT code", "energy_above_hull_meV_per_atom": 31, "magnetic_order": "antiferromagnetic", "kind_of_order_is_decided_in_this_method": false}, "notes_on_the_results": {"notes": ["The remaining notes are on the crystal's structure and ground state.", "Another structure of this formula, one from the Materials Project in space group P2_1/c, lies 26 meV per atom below the crystal.", "The magnetic order is undecided, since the lowest states are too close to rank with confidence.", "The gap depends on the order: in r²SCAN+U and on the same k-points, another state, with a net moment of 1.0 μB per formula unit, has a gap that is 0.13 eV narrower.", "The electrons with a U may settle in several states, and this is the lowest that a search found in this cell."]}, "run_times": {"this_property": ["Our DFT code, r²SCAN+U single point with density of states, 2 runs (14 atoms, 100 k-points, 968-point k-mesh for the density of states, spin-polarised): 77 to 84 s each on 16 vCPUs (AMD EPYC).", "Of these, the runs added for the analysis of the shells (methods run: r²SCAN+U) used 21 vCPU-minutes.", "Of these, the runs added for the analysis of the band edges (methods run: r²SCAN+U) used 22 vCPU-minutes.", "A calculation may also rest on runs that weren't added for it."]}}